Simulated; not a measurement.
{"formula": "GdPdIn2", "space_group": "Cmcm", "property": "Bader charges", "method": {"name": "r²SCAN, with Bader's analysis of the density", "program": "our DFT code", "known_error": "In our tests on over 100 crystals, our DFT code's and VASP's mean charges of an element differed by 0.01 e in the median, and by about 0.3 e at most, in perchlorates, where our DFT code's match a calculation with all the electrons."}, "notes": ["A Bader charge is not an oxidation state: in a salt it's usually smaller, and in an alloy it also counts how the atoms share the space.", "Our own script averages the atoms' charges, and gives any maximum of the density on a bond between two like atoms of a non-metal or metalloid to those atoms.", "Electrons between the atoms, as in an electride, count as an atom's unless the density has a maximum there.", "The remaining notes are on the crystal's structure and ground state.", "r²SCAN can choose the wrong magnetic order in a metal."], "caution": "The crystal's structure or ground state is in some doubt; see the notes after the results.", "values": {"mean_charges_e": {"Gd": 1.5, "Pd": -1.18, "In": -0.16}, "mean_basin_volumes_Å3": {"Gd": 19.4, "Pd": 23.0, "In": 23.4}}, "structure": {"cell": {"a": 4.548, "b": 10.601, "c": 7.398}, "sites": [["Gd", "4c", 0, 0.0736, 0.25], ["Pd", "4c", 0, 0.7926, 0.25], ["In", "8f", 0, 0.3618, 0.0494]], "relaxed_in": "r²SCAN", "starting_structure": "a calculated one from the Alexandria database"}, "ground_state": {"method": "r²SCAN", "program": "our DFT code", "energy_above_hull_meV_per_atom": 0, "magnetic_order": "ferromagnetic"}, "notes_on_the_results": {"notes": ["The remaining notes are on the crystal's structure and ground state.", "Learned potentials relaxed some other structures of this formula and put them higher, and DFT didn't calculate them, so one may still be lower."]}, "run_times": {"this_property": ["Our DFT code, r²SCAN single point with Bader charges (8 atoms, 768 k-points, spin-polarised): 37 s on 16 vCPUs (AMD EPYC)."]}}